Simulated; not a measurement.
{"formula": "La2SiO5", "space_group": "C2/c", "property": "point defect", "of": {"defect": "As on Si's site", "site": ["Si", "4e", 0, 0.8725, 0.25]}, "method": {"name": "r²SCAN supercell at one k-point, searched from several starting structures in PBEsol, corrected for its size, and set against HSE06's band edges", "program": "VASP 6.6.1, with our DFT code for the band edges and the permittivity, and pydefect 0.10.1 for the correction"}, "notes": ["Only the nearest neighbours are listed, so longer bonds may be left out.", "The remaining notes are on the crystal's structure and ground state.", "The gap in r²SCAN is typically 20 to 30% too narrow, by our tests."], "caution": "Some of these results are doubtful; see the notes after them.", "values": {"stable_charges": null, "transition_levels": null, "formation_energy_with_fermi_level_at_valence_band_top_eV": null, "formation_energy_with_fermi_level_in_mid_gap_eV": null}, "structure": {"cell": {"a": 11.433, "b": 11.853, "c": 11.655, "beta": 98.8}, "sites": [["La", "8f", 0.0253, 0.1383, 0.4294], ["La", "8f", 0.1411, 0.3571, 0.9302], ["La", "8f", 0.1915, 0.3327, 0.2575], ["Si", "4e", 0, 0.8725, 0.25], ["Si", "8f", 0.1683, 0.4023, 0.5595], ["O", "4e", 0, 0.248, 0.25], ["O", "8f", 0.0217, 0.0514, 0.637], ["O", "8f", 0.0595, 0.3123, 0.5389], ["O", "8f", 0.1155, 0.2077, 0.7898], ["O", "8f", 0.1293, 0.4818, 0.1197], ["O", "8f", 0.1659, 0.22, 0.0767], ["O", "8f", 0.2047, 0.4439, 0.4344], ["O", "8f", 0.2159, 0.1567, 0.3661]], "relaxed_in": "r²SCAN", "starting_structure": "a calculated one from the Materials Project"}, "ground_state": {"method": "r²SCAN", "program": "our DFT code", "energy_above_hull_meV_per_atom": 76, "magnetic_order": "none"}, "notes_on_the_results": {"notes": ["Charges from +1 to −1 were calculated, in a supercell of 96 atoms whose images lie 11.4 Å apart. There, at one mean-value k-point, away from Γ, VASP relaxed 13 defect structures with PBEsol, and then, with r²SCAN, the best at each charge that the defect held. A relaxation stops, often at its first step in the second functional, once it is predicted to gain under 4 meV more in the first or 8 meV in the second, and that gain is counted. One that runs out of steps may have up to 50 meV left. The size correction (after Kumagai and Oba) uses a static permittivity of 11.6 to 15.0 by axis. Of two sites it is on the one that is lowest at a charge of +1, by 0.14 eV in PBEsol. Its other charges were started only there, and on another site its levels may differ.", "The band edges are HSE06's, by our DFT code, 5.6 eV apart. Aligned by the mean electrostatic potential, HSE06's valence-band top lies 0.71 eV below r²SCAN's, and its conduction-band bottom 0.34 eV above r²SCAN's, whose gap is 4.51 eV with the supercell's settings. Unless it is said below, a deep level stays put while those edges move, so its depth changes by that edge's shift.", "The defect's levels aren't settled, since at a charge of 0 and −1 a run didn't finish or didn't settle.", "The study goes on without counting those runs of the defect, so none of the numbers below is settled. As the Fermi level rises through the gap, the defect's charge goes from +1 to −1. (+1/−1) lies 3.59 eV above the valence-band top and 1.98 eV below the conduction-band bottom. It takes more than one electron at once (negative U), and there the charge 0 lies 0.65 eV higher. A missing state could only deepen the donor level.", "At a charge of +1, it has 4 O at 1.69 Å, where Si had 4 O at 1.64 Å. At a charge of −1, it has 3 O at 1.76 to 1.79 Å, where Si had 4 O at 1.64 Å (of which 1 O is now 2.83 Å away), and lies 0.4 Å off the site, and one O atom has moved 1.3 Å away from the defect's site.", "Formation energy, not settled: 0.26 eV with the Fermi level in mid-gap (−2.53 eV at the valence-band top and −0.92 eV at the conduction-band bottom), under the conditions of growth that favour the defect most, with chemical potentials, counted from the elements at 0 K, of −0.37 eV for As and −5.06 eV for Si, in equilibrium with solid La₄SiO₈ (structure by analogy), solid La₂Si₂O₇ from the Materials Project, solid La₃O₃(AsO₄) (structure by analogy) and solid LaAsO₃ from the Materials Project. Where the energy is below zero, the defect would form until it had moved the Fermi level. These energies put the crystal 42 meV per atom above its competing phases of other formulas, so it is taken as level with them, which narrows the chemical potentials' range or fixes them.", "At a charge of 0 and −1 at least one starting structure didn't settle, or rearranged the whole cell, and is left out. Much of the conduction-band bottom lies on La, whose 4f levels r²SCAN misplaces, so the defect's levels are less sure than usual.", "The remaining notes are on the crystal's structure and ground state.", "The crystal lies 76 meV per atom above another structure of this formula, one from the Materials Project in space group P2_1/c."], "on_the_method": {"known_error": "Twenty donors' levels were 0.15 eV from measured ones on average, but the seven deeper than 0.1 eV were 0.4 off and the worst 1.4; formation energies were 0.5 eV off for Schottky and Frenkel pairs, nearly all in halides, and a like calculation of neutral oxygen vacancies was 0.8 eV off."}}, "run_times": {"this_property": ["Our DFT code, r²SCAN single point (48 atoms, 16 k-points): 11 s on 16 vCPUs (AMD EPYC).", "Our DFT code, HSE06 single point (48 atoms, 8 k-points): 3.7 min on 32 vCPUs (AMD EPYC).", "Our DFT code, r²SCAN single point with band energies (48 atoms, 30 k-points, bands at 4 k-points): 18 s on 16 vCPUs (AMD EPYC).", "Our DFT code, r²SCAN DFPT Γ-point phonons, permittivity and Born charges with their ground state (48 atoms, 16 k-points, further k-points of its own for the field's response): 2.8 min on 16 vCPUs (AMD EPYC).", "pydefect, finite-size charge corrections, 11 runs: 2 to 3 s each on 4 vCPUs (AMD EPYC), summing to 27 s.", "Its runs, timed or not, include those on the perfect crystal, and any on an element, but not those behind its hull of competing phases."]}}